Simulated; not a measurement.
{"formula": "ZrS1.487O0.513", "space_group": "P-3m1", "property": "random alloy", "of": {"alloy": "Zr(S1-xOx)2", "x": 0.256}, "method": {"name": "r²SCAN+rVV10 on a special quasirandom cell of 117 atoms, at 0 K and without the entropy of mixing; the gap is HSE06's without spin–orbit coupling, self-consistent on one k-point, plus what a dense mesh adds in the end members, and with degenerate band edges averaged", "program": "The DFT code, and icet 4.0 for the arrangement", "known_error": "In our tests on 150 semiconductors to which it gave 1 to 4 eV, HSE06 missed the measured gap by 0.3 eV on average, and was up to about 1 eV too narrow in ionic ones."}, "notes": ["The distances are means over each shared site's 3 nearest atoms.", "Our list of phases has no other structure of this formula, so none was compared.", "Coordinates of k are in the reciprocal axes of the conventional cell."], "structure": {"cell": {"a": 3.556, "c": 5.919}, "sites": [["Zr", "1a", 0, 0, 0], [{"S": 0.744, "O": 0.256}, "2d", "1/3", "2/3", 0.2211]], "relaxed_in": "r²SCAN+rVV10", "starting_structure": "one between the relaxed ZrS2 and ZrO2, both begun in the structure of ZrS2, which is a calculated one from the Materials Project"}, "values": {"band_gap_eV": 2.2, "band_gap_with_spin_orbit_eV": 2.2, "gap_type": null, "bowing_at_this_x_eV": null, "end_members_gaps_in_this_structure_eV": {"ZrS2": 1.67, "ZrO2": 5.53}, "mixing_energy_meV_per_atom": 22.7, "interaction_parameter_eV_per_shared_site": 0.179, "formation_energy_eV_per_atom": -2.207, "density_g_per_cm3": 3.77, "volume_Å3_per_atom": 21.6, "volume_above_vegards_law_percent": 6.3, "mean_nearest_neighbour_distances_Å": {"Zr–S": 2.57, "Zr–O": 2.11}}, "ground_state": {"method": "r²SCAN+rVV10", "program": "dft", "energy_above_hull_meV_per_atom": 127}, "notes_on_the_results": {"notes": ["The conduction bottom has only 4% of its weight at L, unlike an end member's, so the gap counts as neither direct nor indirect. It may be narrower in a larger cell.", "The bowing has no value, since a band edge is unlike the end members'. Taken as they stand, the gaps would give 3.65 eV.", "That figure is of the gap from near k = (0.06, 0.03, 0) to L, which is 1.67 eV in ZrS2 and 6.44 in ZrO2.", "Among measured and predicted phases the hull is of ZrOS (P2_13) and ZrS2 (P-3m1), and lies 104 meV per atom below the end members in this structure, from which the mixing energy is taken.", "The structure is the supercell's average, in ZrS2's symmetry, and the atoms lie up to 0.68 Å from its sites. A learned potential took the relaxation's first steps, and DFT finished it.", "The formation energy is relative to ω-Zr (lower in r²SCAN+rVV10 than its usual form), orthorhombic S₈ and O₂ molecules."]}, "run_times": {"this_property": ["r²SCAN+rVV10 single point, 5 runs (3 atoms): from 5 s (144 k-points, spin-polarised) to 8 s (312 k-points) on 4 vCPUs (AMD EPYC), summing to 32 s.", "r²SCAN+rVV10 relaxation, 6 runs (3 atoms): from 7 s (144 k-points, 7 steps) to 9 s (240 k-points, 7 steps) on 4 vCPUs (AMD EPYC), summing to 48 s.", "r²SCAN+rVV10 relaxation (117 atoms, 2×2×2 k-mesh, 7 steps): 3.0 min on 16 vCPUs (AMD EPYC).", "r²SCAN+rVV10 single point with band energies, 7 runs (3 atoms): from 4 s (240 k-points, bands at 32 k-points) to 7 s (240 k-points, bands at 194 k-points) on 4 vCPUs (AMD EPYC), summing to 40 s.", "r²SCAN+rVV10 single point with band energies (117 atoms, 1 k-point, bands at 25 k-points): 2.5 min on 16 vCPUs (AMD EPYC).", "The learned potential PET-MAD, first guess at the structure, which DFT may not use (3 atoms): 9 s on 4 vCPUs (AMD EPYC).", "The learned potential PET-MAD, relaxations of the shaken end members, with the choice of their supercell (117 atoms): 48 s on 4 vCPUs (Intel Xeon).", "HSE06 single point with band energies, 4 runs (3 atoms, bands at 10 k-points): from 7 s (144 k-points) to 12 s (288 k-points) on 16 vCPUs (AMD EPYC), summing to 40 s.", "icet and the learned potential PET-MAD, search for a special quasirandom structure, and its relaxation to start DFT from (117 atoms): 72 s on 4 vCPUs (Intel Xeon).", "r²SCAN+rVV10+SOC single point with band energies, 2 runs (3 atoms, 39 k-points, bands at 10 k-points): 8 to 10 s each on 4 vCPUs (AMD EPYC).", "HSE06 single point with unfolded bands (117 atoms, 1 k-point, bands at 7 k-points): 52 min on 32 vCPUs (AMD EPYC).", "Together these used 30 vCPU-hours.", "Its runs, timed or not, include those on its pure end members."]}}